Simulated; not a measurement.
{"formula": "NaLaCd2O4", "space_group": "I4/mmm", "property": "electric field gradients and quadrupole couplings", "method": {"name": "r²SCAN", "program": "dft", "known_error": "In our tests on 74 crystals, 83 quadrupole couplings of various elements lay typically 10% from the measured ones, and within 25% four times in five, though small ones can be far off."}, "notes": ["The gradients are for atoms at rest. Vzz is the tensor's principal value of largest size. A coupling is the size of eQVzz/h, for the isotope's tabulated quadrupole moment Q (Stone, IAEA, INDC(NDS)-0833, 2021). A site's number counts its element's sites in the structure's order.", "The remaining notes are on the crystal's structure and ground state.", "The gap of an oxide of Zn, Cd, In or tetravalent Sn in r²SCAN is often half the real one."], "values": {"sites": {"Na": {"Vzz_1e21_V_per_m2": 0.017, "asymmetry": 0.0, "Vzz_axis": "along c (towards a neighbouring O)", "isotope": "23Na", "quadrupole_coupling_size_MHz": 0.042, "highest_NQR_line_MHz": 0.021}, "La": {"Vzz_1e21_V_per_m2": 3.89, "asymmetry": 0.0, "isotope": "139La", "quadrupole_coupling_size_MHz": 19.4, "highest_NQR_line_MHz": 4.15}, "Cd": {"Vzz_1e21_V_per_m2": 0.48, "asymmetry": 0.0}, "O1": {"Vzz_1e21_V_per_m2": 8.15, "asymmetry": 0.35, "isotope": "17O", "quadrupole_coupling_size_MHz": 5.04, "highest_NQR_line_MHz": 1.48}, "O2": {"Vzz_1e21_V_per_m2": -8.15, "asymmetry": 0.0, "isotope": "17O", "quadrupole_coupling_size_MHz": 5.04, "highest_NQR_line_MHz": 1.51}}}, "structure": {"cell": {"a": 4.807, "c": 9.693}, "sites": [["Na", "2a", 0, 0, 0], ["La", "2b", 0, 0, 0.5], ["Cd", "4d", 0, 0.5, 0.25], ["O", "4c", 0, 0.5, 0], ["O", "4e", 0, 0, 0.2489]], "relaxed_in": "r²SCAN", "starting_structure": "a calculated one from the Alexandria database"}, "ground_state": {"method": "r²SCAN", "program": "dft", "energy_above_hull_meV_per_atom": 34, "magnetic_order": "none"}, "run_times": {"this_property": ["r²SCAN single point with electric field gradients (8 atoms, 400 k-points): 14 s on 4 vCPUs (Intel Xeon)."]}}